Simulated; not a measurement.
{"fragment": "CHCHCCO", "formula": "C4H2O", "face": "Rh(100)", "about": "Part of a network of reactions for the thermal atomic layer deposition of Rh on itself. The slab was cut from the crystal at rev-vdW-DF2's lattice (a = 3.811 Å), and is 7.6 Å thick, with its lowest 60% of atoms held. In rev-vdW-DF2 its surface energy is 14% above that of the lowest face that was tried, (111). In rev-vdW-DF2's tests of this slab with Cl, CO and an adatom, a finer k-mesh than the energies' moved an energy of adsorption by up to 0.01 eV (0.6%), a wider cell (where the site was the same) by 0.007 eV (0.4%), and more held layers by 0.02 eV (1.1%), where the percentages are of those energies' mean size.", "method": "Plane-wave PAW DFT. rev-vdW-DF2 made the structures and vibrations, from starts that learned potentials proposed, and r²SCAN+rVV10, optB88-vdW and RPBE are single points on those structures. optB88-vdW is close kin to rev-vdW-DF2, so their agreement shows little, and RPBE has no dispersion, so it binds large fragments too weakly. A star marks what is adsorbed. Each fragment is alone in its cell on a clean face, where a film that grows is crowded and rough. Energies are electronic, with no zero-point energy unless they say so. The slab is Rh80, with its lowest 48 atoms held, in a cell of 1.16 nm² by 22.5 Å, with a dipole correction. Its k-mesh is 2×2 shifted for structures and 3×3 for energies, which are extrapolated from a Gaussian smearing of 0.2 eV. Each energy had a search for lower electronic states. rev-vdW-DF2's also tested for a magnet, and the other methods have spin only where it found one. Free molecules and solids were relaxed in rev-vdW-DF2 too, in cells and meshes of their own, and each method has one cutoff for them and the slab. Atoms count as bonded within 1.22 times the sum of their covalent radii plus 0.1 Å, and hollows of different stacking aren't told apart. Wavenumbers are with the slab held still, so by the reduced mass the stretch of a bond to one of its atoms is too low, by up to about half where that atom is much the lighter.", "search": "The learned potential PET-MAD relaxed 112 starts, which were made by docking it at random sites. It then tried 96 changes to the lowest. Another learned potential relaxed 144 more starts. DFT relaxed 5 of the proposed structures.", "known_errors": ["Against 9 binding energies of H, O and small molecules on Ru, Rh and Ir, derived from measurements, the mean absolute error was 0.33 eV (29% of the mean size) in rev-vdW-DF2, 0.49 (43%) in r²SCAN+rVV10, 0.33 (29%) in optB88-vdW and 0.29 (25%) in RPBE. In rev-vdW-DF2, all of them were too strong. RPBE's error is mostly that of NH₃ and two alkanes, which it binds too weakly or not at all. In rev-vdW-DF2, 7 differences between them of over 0.2 eV (0.61 on average) were 25% off, and 100% had the right sign. So rev-vdW-DF2 missed our pass mark (0.2 eV and 25%, with differences under 50% off and 85% right in sign). Trends between faces are barely tested. No measured case had a halogen, a precursor or a large ligand, or was on Mo or a compound.", "A random 75 early fragments were searched again, about three times as hard and from another seed. In rev-vdW-DF2 that found a state over 0.1 eV lower (3% of a mean formation energy) in 6 of them, by at most 0.8 eV. The larger ones among them had had about 50 to 65 starts on PET-MAD, where later ones have 112."], "first_starts_that_became_something_else_on_PET-MAD": {"CHCCCO* + H*": 5, "CCHCCO* + H*": 3, "cyclo[CCCHCHO]*": 2, "cyclo[CCCH(CH)O]*": 1}, "formation_energy_eV": {"reaction": "4 CH4(g) + H2O(g) → CHCHCCO* + 8 H2(g)", "rev-vdW-DF2": 4.13, "r²SCAN+rVV10": 4.57, "optB88-vdW": 4.17, "RPBE": 5.74, "range": "1.61 eV, 35% of their mean size (0.44 eV without RPBE)", "signs": "agree"}, "in_rev-vdW-DF2": {"bonded": "C to 2 Rh (×2); C to 1 Rh (×2)", "bonds_to_the_slab_Å": {"C1–Rh(s)": [2.06, 2.08], "C3–Rh(s)": [2.31], "C5–Rh(s)": [1.99, 2.06], "C6–Rh(s)": [2.09]}, "own_bonds_Å": {"C1–H2": 1.1, "C1–C3": 1.45, "C3–H4": 1.1, "C3–C5": 1.43, "C5–C6": 1.47, "C6–O7": 1.22}, "bader_charge_e": -0.58, "bader_charges_e": {"C1": -0.22, "H2": 0.06, "C3": -0.05, "H4": 0.07, "C5": -0.2, "C6": 0.79, "O7": -1.03}, "work_function_eV": {"clean": 5.37, "with_it": 5.4}, "d_band_centre_of_the_bonded_atoms_when_clean_eV": -1.69, "largest_move_of_a_slab_atom_Å": 0.15, "wavenumbers_cm-1": "53 153 200 253 301 340 384 449 483 527 645 691 846 893 1021 1147 1164 1321 1621 2945 2995", "poses_and_their_eV_above_it_on_the_structures_mesh": [["C to 2 Rh (×2); C to 1 Rh (×2)", 0.0], ["C to 2 Rh (×3); C to 1 Rh; O to 1 Rh", 0.07], ["C to 2 Rh (×2); C to 1 Rh (×2)", 0.26]], "structure_Å": "C1 0.00 0.00 1.60; H2 -0.06 -0.77 2.38; C3 -0.42 1.33 2.00; H4 -1.06 1.42 2.89; C5 0.12 2.52 1.41; C6 -0.25 3.92 1.71; O7 -0.33 4.51 2.77; Rh(s) -1.30 -0.55 0.06; Rh(s) 1.36 -0.48 0.12; Rh(s) -1.40 2.13 0.07; Rh(s) 1.49 2.20 0.01; Rh(s) -1.24 4.82 0.11"}, "run_times": ["a search for a fragment's poses with the learned potential PET-MAD (87 atoms): 1,001 s on 16 vCPUs (Intel Xeon).", "relaxations with a learned potential, and not DFT (87 atoms): 21 s on one shared H100.", "rev-vdW-DF2 relaxation of a slab, 6 runs (80 to 87 atoms): 67 to 373 s each on 16 vCPUs (AMD EPYC, Intel Xeon).", "rev-vdW-DF2 single point on a slab, with a search for lower electronic states, 4 runs (80 to 87 atoms): 26 to 531 s each on 16 vCPUs (AMD EPYC).", "r²SCAN+rVV10 single point on a slab, with a search for lower electronic states, 2 runs (80 to 87 atoms): 309 to 342 s each on 16 vCPUs (Intel Xeon).", "optB88-vdW single point on a slab, with a search for lower electronic states, 2 runs (80 to 87 atoms): 98 to 189 s each on 16 vCPUs (Intel Xeon).", "RPBE single point on a slab, with a search for lower electronic states, 2 runs (80 to 87 atoms): 41 to 72 s each on 16 vCPUs (AMD EPYC, Intel Xeon).", "rev-vdW-DF2 force constants of an adsorbate by finite differences in the DFT code, 2 runs (87 atoms): 436 to 447 s each on 16 vCPUs (AMD EPYC)."]}